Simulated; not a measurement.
{"formula": "Hf2Ni9As", "space_group": "P4/mmm", "property": "plasma frequency and Fermi velocity", "method": {"name": "r²SCAN", "program": "The DFT code and BoltzTraP2 26.3.1", "known_error": "In our tests on 28 metals, its plasma frequencies missed the measured ones by 13% in the median and were mostly too high, most of all in the magnets Fe and FeSn, at 1.7 and 2.6 times the measured."}, "notes": ["BoltzTraP2 interpolated the bands from 355 irreducible k-points. The sums over the Fermi surface are at 300 K, without spin–orbit coupling. The plasma frequency is Drude's, unscreened. All electrons are taken to have one mean free path λ, which isn't calculated. Correlations that make electrons heavier are left out."], "values": {"plasma_frequency_eV": 1.96, "rms_fermi_velocity_1e5_m_per_s": 2.38, "resistivity_times_mean_free_path_1e-16_ohm_m2": 32.0, "lowest_plasma_frequency_eV": 1.06, "highest_plasma_frequency_eV": 2.28, "resistivity_times_mean_free_path_along_best_axis_1e-16_ohm_m2": 23.6, "resistivity_times_mean_free_path_along_worst_axis_1e-16_ohm_m2": 112}, "structure": {"cell": {"a": 3.657, "c": 10.879}, "sites": [["Hf", "2g", 0, 0, 0.3297], ["Ni", "1c", 0.5, 0.5, 0], ["Ni", "2e", 0, 0.5, 0.5], ["Ni", "2h", 0.5, 0.5, 0.3276], ["Ni", "4i", 0, 0.5, 0.1569], ["As", "1a", 0, 0, 0]], "relaxed_in": "r²SCAN", "starting_structure": "a calculated one from the Alexandria database"}, "ground_state": {"method": "r²SCAN", "program": "dft", "energy_above_hull_meV_per_atom": 51, "magnetic_order": "none"}, "notes_on_the_results": {"notes": ["The plasma frequency is 2.28 eV in the ab plane and 1.06 along c, with a root mean square of 1.96. On their own k-mesh, these sums have 0.31 states per eV and atom at the Fermi level.", "The resistivity times λ is 23.6 × 10⁻¹⁶ Ω m² in the ab plane and 112 along c, with a harmonic mean of 32.0."]}, "run_times": {"this_property": ["r²SCAN single point with band energies (12 atoms, 324 k-points, bands at 60 k-points): 21 s on 4 vCPUs (AMD EPYC).", "r²SCAN single point with band energies, 4 runs (12 atoms, 324 k-points): from 12 s (bands at 140 k-points) to 25 s (bands at 320 k-points) on 16 vCPUs (AMD EPYC), summing to 82 s.", "BoltzTraP2, band interpolation and Boltzmann transport, 3 runs (12 atoms, 9 bands): from 3 s (60 irreducible k-points) to 4 s (355 irreducible k-points) on 4 vCPUs (AMD EPYC), summing to 11 s.", "Together these used 24 vCPU-minutes."]}}